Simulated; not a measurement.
{"material": "amorphous SiO₂/largely crystalline HfO₂ with an oxide layer of 75% Nb and 25% Be", "family": "dipole layers between amorphous silica and largely crystalline hafnia", "design": {"dopant": "Nb", "codopant": "Be", "share": 25}, "added_cations_1e14_per_cm2": {"Be": 1.81, "Nb": 5.44}, "method": "Learned potentials made this structure. NEP89 quenched the two films, and PET-MAD relaxed them, and then, with every mass set to 25 u, melted the middle of the stack at 5000 K, held it at 3200 K for 4.5 ps, cooled it to 1400 K in 9 ps and then to 100 K, and relaxed it. r²SCAN at 500 eV (PAW, Γ point, dipole correction) then relaxed it for up to 12 steps, towards 0.12 eV/Å. Atoms tagged 0 stayed where the potentials put them, and those tagged 2 moved as one body. The undoped stacks' and crystalline oxides' values were calculated beforehand in the DFT code, with the same PAW files. A threshold shift is the vacuum step of a blank, which is the same stack with a layer of HfO₂, less this stack's.", "check_against_measurements": "This method missed its check: for six elements, differences between mean shifts were 0.32 V off, where 0.25 was allowed and predicting no change gives 0.44. That supports a large change's direction, and not its size. The other quantities are unchecked. No measured shift was compared for Be. No measured shift was compared for Nb.", "limits": "There is no silicon channel, gate metal or fixed charge, and the layer was put at the interface by hand. The potentials have no explicit long-range electrostatics. PET-MAD's energies favour large dipoles more than r²SCAN's do, so it probably exaggerates differences between layers. The slab's free faces can set its gap. The melt's height is fixed by an assumed volume for each oxide, which the added thickness mostly repeats.", "note": "This is one small glass. Its step scatters from glass to glass by 0.6 to 1.2 V, depending on the layer, so only the mean of many is a prediction. A state's shares are as the DFT code divides it among the atoms, and another division would give other shares.", "zero_of_the_shifts": "The blank only adds HfO₂ to HfO₂, which should shift nothing, yet its vacuum step lies 0.26 ± 0.05 V from that of the stack with no layer, for an unknown cause. So the zero of these shifts is unsure by about that much, and those from the blank were mostly more negative than the measured ones. This layer's mean shift is negative from the blank and positive from the stack with no layer, so the calculation doesn't show which way it moves a threshold.", "threshold_shift_of_all_cells_V": {"mean": -0.161, "standard_error": 0.064, "cells": 128, "mean_from_the_stack_with_no_layer": 0.104}, "r2SCAN": {"vacuum_step_hafnia_less_silica_eV": -0.239, "slab_gap_eV": 2.749, "highest_filled_state_shares": {"O": 0.95, "Si": 0.0, "Hf": 0.05, "Nb": 0.0, "Be": 0.0}, "lowest_empty_state_shares": {"O": 0.31, "Si": 0.02, "Hf": 0.01, "Nb": 0.66, "Be": 0.0}, "threshold_shift_V": -0.308, "largest_force_left_eV_per_angstrom": 0.084, "dopants": {"Be": {"effective_coordination_number": 3.26, "oxygen_bond_angstrom": 1.592, "share_of_its_oxygens_on_Si": 0.14, "share_of_its_oxygens_on_Hf": 0.71}, "Nb": {"effective_coordination_number": 4.49, "oxygen_bond_angstrom": 1.904, "share_of_its_oxygens_on_Si": 0.52, "share_of_its_oxygens_on_Hf": 0.28}}, "Si_O_Si_bridges": 40, "oxygens_on_one_Si": 15, "O_O_bonds": 0}, "structure_from_the_learned_potentials": {"cell_angstrom": [10.5, 10.5, 29.0], "elements": "O O Si Si O O O O O Si O O O Si Si Si O O Si O Si O O Si O Si O Si O O O O O O O Si Si O Si O Si Si Si O O O Si Si O Si O O O O Si O O Si O O O O O O Si O O O O O Si O Hf O O O O Hf Hf Hf O O O O O Hf O Hf O Hf O O O O Hf Hf O O Hf O O O Hf Hf Hf O O O O Hf O O Hf O O Hf Hf O O O O O O O O Hf O Hf O O O O Hf O O O Hf Hf O Hf O O Hf O O Nb O O Nb O O O Nb O Be O O Nb O O O O Nb O O O Nb O Be", "tags": "0101110001010011111010110011101101100000001000010100000110111011010100112212122211112121211122221212111212221122211211221221111211121221222112121111111111111111111111111", "positions_angstrom": [[4.548, 9.423, 6.09], [9.834, 3.489, 9.161], [1.286, 8.733, 8.7], [0.63, 2.576, 9.538], [10.278, 0.509, 15.107], [3.936, 2.524, 10.716], [8.358, 1.677, 8.261], [8.595, 7.397, 7.554], [8.01, 4.345, 7.366], [4.898, 5.415, 9.724], [7.079, 8.586, 5.601], [0.482, 1.519, 10.744], [4.397, 6.359, 8.477], [4.321, 5.8, 6.981], [7.764, 8.876, 11.006], [3.549, 0.812, 13.237], [8.785, 8.688, 9.783], [8.099, 4.546, 11.636], [7.76, 5.886, 10.877], [0.946, 1.65, 8.243], [9.374, 7.391, 8.941], [2.76, 8.645, 8.012], [5.952, 1.388, 9.504], [2.913, 3.747, 11.047], [8.089, 6.135, 5.375], [7.242, 4.876, 6.021], [8.029, 10.061, 12.0], [4.751, 2.476, 9.336], [3.912, 0.052, 20.134], [6.336, 0.711, 5.119], [6.168, 8.74, 10.79], [3.295, 3.643, 16.567], [6.229, 2.314, 7.158], [2.511, 0.727, 14.469], [2.191, 5.538, 14.086], [0.662, 1.818, 6.632], [0.393, 9.435, 6.025], [3.767, 2.085, 8.092], [6.037, 2.273, 5.56], [2.039, 2.406, 6.056], [8.977, 3.139, 7.83], [6.831, 1.205, 8.159], [1.162, 0.154, 11.312], [0.237, 0.528, 5.726], [6.647, 10.227, 7.538], [4.456, 2.57, 5.42], [3.451, 2.866, 6.675], [9.059, 5.617, 15.653], [1.895, 8.942, 5.583], [1.478, 4.103, 13.757], [9.952, 2.892, 6.547], [6.951, 3.549, 5.049], [3.434, 4.455, 6.957], [9.718, 8.455, 5.432], [8.378, 7.651, 5.967], [1.33, 9.544, 10.11], [1.747, 3.677, 9.926], [3.227, 8.516, 6.438], [6.57, 3.143, 16.297], [2.343, 3.511, 12.515], [4.556, 2.054, 13.535], [3.613, 6.975, 6.11], [8.065, 7.298, 11.879], [4.626, 10.059, 13.231], [6.135, 9.835, 6.04], [8.832, 6.093, 9.724], [0.512, 7.299, 8.876], [8.692, 8.649, 14.139], [0.296, 9.447, 7.638], [5.799, 5.492, 6.415], [7.837, 7.412, 13.615], [2.636, 0.496, 11.909], [1.497, 0.041, 22.421], [5.332, 8.796, 21.942], [9.174, 6.909, 19.737], [0.128, 0.045, 23.894], [1.178, 7.062, 20.327], [9.334, 1.791, 23.522], [1.496, 7.042, 22.42], [9.334, 8.79, 23.524], [6.477, 5.333, 18.367], [8.351, 5.972, 14.162], [3.965, 3.549, 20.009], [6.41, 8.882, 18.283], [5.377, 7.044, 23.9], [7.604, 7.193, 18.478], [8.188, 0.041, 23.95], [5.105, 5.341, 19.857], [2.608, 1.791, 22.138], [10.415, 5.203, 19.804], [3.693, 5.43, 18.425], [3.303, 1.729, 18.291], [0.129, 7.044, 23.895], [8.188, 3.542, 23.949], [4.081, 8.79, 23.525], [6.745, 7.042, 22.426], [9.066, 4.097, 18.876], [0.081, 5.297, 21.937], [2.415, 10.354, 18.642], [7.856, 1.792, 22.138], [3.602, 7.633, 12.107], [6.293, 1.634, 18.422], [7.314, 3.452, 18.258], [1.496, 3.542, 22.421], [5.079, 8.833, 19.848], [8.188, 7.041, 23.951], [5.377, 0.043, 23.899], [7.857, 5.292, 22.137], [3.965, 7.116, 20.18], [4.945, 1.784, 19.88], [7.859, 8.791, 22.138], [5.377, 3.543, 23.9], [4.08, 5.291, 23.526], [0.014, 6.285, 15.676], [1.238, 3.67, 20.272], [4.081, 1.79, 23.527], [7.726, 0.084, 18.662], [6.486, 7.104, 20.262], [0.082, 8.796, 21.938], [5.33, 5.296, 21.943], [1.171, 5.446, 18.292], [0.128, 3.543, 23.893], [2.936, 3.542, 23.949], [3.657, 8.83, 18.342], [9.2, 0.191, 20.038], [10.135, 2.253, 16.293], [6.494, 3.496, 20.217], [6.746, 0.04, 22.427], [6.497, 10.494, 20.331], [8.192, 6.298, 16.764], [10.484, 4.44, 13.2], [2.936, 0.041, 23.949], [2.525, 7.086, 18.691], [0.081, 1.796, 21.936], [2.61, 8.792, 22.134], [1.136, 0.147, 20.263], [9.333, 5.291, 23.523], [6.745, 3.542, 22.426], [5.33, 1.797, 21.942], [2.48, 3.794, 18.556], [1.122, 8.726, 18.404], [2.935, 7.041, 23.948], [10.232, 8.717, 19.784], [2.609, 5.292, 22.136], [5.363, 3.978, 9.122], [1.659, 7.024, 15.181], [9.15, 1.985, 13.025], [6.235, 7.556, 13.651], [5.057, 8.472, 12.395], [1.431, 8.773, 14.705], [8.859, 8.906, 18.26], [0.137, 10.184, 12.494], [8.678, 3.722, 13.253], [3.723, 5.141, 10.802], [10.358, 1.039, 20.538], [1.312, 2.99, 14.934], [1.022, 2.659, 17.522], [9.111, 0.045, 13.637], [6.214, 6.04, 10.467], [8.693, 1.633, 17.532], [2.719, 7.078, 16.582], [9.144, 3.966, 15.499], [6.081, 2.041, 14.924], [6.92, 3.401, 13.755], [4.663, 1.217, 15.989], [1.796, 0.293, 16.723], [2.925, 1.92, 16.19], [7.454, 0.765, 14.608], [1.413, 10.275, 15.217]]}, "structure_after_r2SCAN": {"cell_angstrom": [10.5, 10.5, 29.0], "elements": "O O Si Si O O O O O Si O O O Si Si Si O O Si O Si O O Si O Si O Si O O O O O O O Si Si O Si O Si Si Si O O O Si Si O Si O O O O Si O O Si O O O O O O Si O O O O O Si O Hf O O O O Hf Hf Hf O O O O O Hf O Hf O Hf O O O O Hf Hf O O Hf O O O Hf Hf Hf O O O O Hf O O Hf O O Hf Hf O O O O O O O O Hf O Hf O O O O Hf O O O Hf Hf O Hf O O Hf O O Nb O O Nb O O O Nb O Be O O Nb O O O O Nb O O O Nb O Be", "tags": "0101110001010011111010110011101101100000001000010100000110111011010100112212122211112121211122221212111212221122211211221221111211121221222112121111111111111111111111111", "positions_angstrom": [[4.548, 9.423, 6.09], [9.828, 3.484, 9.16], [1.286, 8.733, 8.7], [0.596, 2.54, 9.558], [10.209, 0.317, 15.178], [3.936, 2.489, 10.734], [8.358, 1.677, 8.261], [8.595, 7.397, 7.554], [8.01, 4.345, 7.366], [4.864, 5.395, 9.734], [7.079, 8.586, 5.601], [0.373, 1.464, 10.731], [4.397, 6.359, 8.477], [4.321, 5.8, 6.981], [7.763, 8.812, 11.009], [3.436, 0.682, 13.254], [8.813, 8.646, 9.81], [8.027, 4.477, 11.649], [7.737, 5.821, 10.877], [0.946, 1.65, 8.243], [9.372, 7.356, 8.952], [2.76, 8.645, 8.012], [5.951, 1.389, 9.497], [2.891, 3.688, 11.088], [8.089, 6.135, 5.375], [7.242, 4.876, 6.021], [7.976, 9.98, 12.03], [4.74, 2.466, 9.351], [3.766, -0.3, 20.205], [6.336, 0.711, 5.119], [6.184, 8.704, 10.699], [3.193, 3.307, 16.649], [6.229, 2.314, 7.158], [2.401, 0.494, 14.478], [2.065, 5.36, 14.183], [0.662, 1.818, 6.632], [0.393, 9.435, 6.025], [3.767, 2.085, 8.092], [6.037, 2.273, 5.56], [2.039, 2.406, 6.056], [8.977, 3.139, 7.83], [6.831, 1.205, 8.159], [1.069, 0.113, 11.324], [0.237, 0.528, 5.726], [6.647, 10.227, 7.538], [4.456, 2.57, 5.42], [3.451, 2.866, 6.675], [8.865, 5.454, 15.672], [1.895, 8.942, 5.583], [1.371, 3.928, 13.793], [9.952, 2.892, 6.547], [6.951, 3.549, 5.049], [3.434, 4.455, 6.957], [9.718, 8.455, 5.432], [8.378, 7.651, 5.967], [1.302, 9.532, 10.108], [1.729, 3.608, 9.964], [3.227, 8.516, 6.438], [6.466, 2.902, 16.352], [2.301, 3.436, 12.543], [4.411, 1.927, 13.616], [3.613, 6.975, 6.11], [8.045, 7.223, 11.876], [4.527, 9.947, 13.147], [6.135, 9.835, 6.04], [8.801, 6.053, 9.714], [0.512, 7.299, 8.876], [8.586, 8.521, 14.152], [0.296, 9.447, 7.638], [5.799, 5.492, 6.415], [7.732, 7.296, 13.6], [2.534, 0.499, 11.905], [1.336, -0.33, 22.504], [5.171, 8.424, 22.024], [9.034, 6.555, 19.789], [-0.032, -0.326, 23.976], [1.018, 6.693, 20.397], [9.173, 1.419, 23.604], [1.336, 6.67, 22.502], [9.173, 8.418, 23.606], [6.336, 4.986, 18.452], [8.225, 5.848, 14.156], [3.829, 3.182, 20.092], [6.27, 8.539, 18.365], [5.216, 6.673, 23.982], [7.454, 6.859, 18.559], [8.028, -0.331, 24.032], [4.958, 4.988, 19.94], [2.448, 1.42, 22.22], [10.281, 4.859, 19.876], [3.544, 5.064, 18.513], [3.191, 1.381, 18.351], [-0.031, 6.673, 23.977], [8.028, 3.17, 24.031], [3.921, 8.418, 23.608], [6.585, 6.67, 22.509], [8.952, 3.798, 18.84], [-0.079, 4.926, 22.019], [2.288, 10.004, 18.706], [7.696, 1.42, 22.22], [3.603, 7.607, 11.795], [6.164, 1.296, 18.476], [7.177, 3.126, 18.344], [1.336, 3.17, 22.503], [4.937, 8.478, 19.93], [8.028, 6.669, 24.033], [5.217, -0.328, 23.981], [7.697, 4.921, 22.219], [3.816, 6.754, 20.268], [4.818, 1.419, 19.955], [7.699, 8.419, 22.22], [5.217, 3.172, 23.983], [3.92, 4.919, 23.609], [-0.185, 6.125, 15.777], [1.07, 3.289, 20.329], [3.921, 1.419, 23.609], [7.594, -0.248, 18.726], [6.336, 6.747, 20.339], [-0.078, 8.424, 22.02], [5.17, 4.925, 22.025], [1.033, 5.074, 18.364], [-0.032, 3.171, 23.975], [2.776, 3.171, 24.031], [3.519, 8.47, 18.436], [9.059, -0.122, 20.095], [9.967, 2.063, 16.33], [6.368, 3.135, 20.293], [6.586, -0.331, 22.509], [6.352, 10.149, 20.396], [7.927, 6.069, 16.759], [10.395, 4.284, 13.198], [2.776, -0.33, 24.031], [2.382, 6.726, 18.783], [-0.079, 1.425, 22.018], [2.45, 8.42, 22.216], [0.995, -0.208, 20.334], [9.172, 4.92, 23.605], [6.584, 3.17, 22.509], [5.17, 1.425, 22.025], [2.343, 3.418, 18.647], [0.978, 8.385, 18.482], [2.775, 6.67, 24.03], [10.09, 8.375, 19.857], [2.448, 4.92, 22.218], [5.34, 3.967, 9.118], [1.491, 6.804, 15.281], [9.072, 1.861, 13.1], [6.131, 7.436, 13.552], [5.032, 8.407, 12.26], [1.333, 8.534, 14.713], [8.72, 8.566, 18.345], [0.072, 10.1, 12.501], [8.572, 3.603, 13.28], [3.693, 5.084, 10.805], [10.232, 0.692, 20.615], [1.192, 2.796, 14.946], [0.909, 2.265, 17.53], [9.049, -0.086, 13.693], [6.186, 6.006, 10.474], [8.568, 1.331, 17.551], [2.555, 6.797, 16.677], [8.995, 3.812, 15.466], [5.988, 1.854, 14.954], [6.82, 3.208, 13.769], [4.601, 0.954, 15.994], [1.815, -0.092, 16.747], [2.84, 1.602, 16.229], [7.398, 0.608, 14.63], [1.359, 10.009, 15.26]]}, "run_times": ["melt and quench of 2 cells with the learned potential PET-MAD, 64 runs (169 atoms): 3,645 to 6,798 s each on 4 vCPUs (AMD EPYC).", "r²SCAN relaxation, 128 runs (169 atoms): 113 to 1,267 s each on 16 vCPUs (AMD EPYC, Intel Xeon).", "HSE06 single point, 4 runs (169 atoms): 490 to 841 s each on 16 vCPUs (AMD EPYC, Intel Xeon)."]}